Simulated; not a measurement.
{"fragment": "CCHC(C)CO", "formula": "C5HO", "face": "Ru(10-11)", "about": "Part of a network of reactions for the thermal atomic layer deposition of Ru on itself. The slab was cut from the crystal at rev-vdW-DF2's lattice (a = 2.711, c = 4.276 Å), and is 6.5 Å thick, with its lowest 50% of atoms held. In rev-vdW-DF2 its surface energy is 10% above that of the lowest face that was tried, (0001). In rev-vdW-DF2's tests of this slab with Cl, CO and an adatom, a finer k-mesh than the energies' moved an energy of adsorption by up to 0.02 eV (1.0%), a wider cell (where the site was the same) by 0.008 eV (0.4%), and more held layers by 0.09 eV (4.8%), where the percentages are of those energies' mean size.", "method": "Plane-wave PAW DFT. rev-vdW-DF2 made the structures and vibrations, from starts that learned potentials proposed, and r²SCAN+rVV10, optB88-vdW and RPBE are single points on those structures. optB88-vdW is close kin to rev-vdW-DF2, so their agreement shows little, and RPBE has no dispersion, so it binds large fragments too weakly. A star marks what is adsorbed. Each fragment is alone in its cell on a clean face, where a film that grows is crowded and rough. Energies are electronic, with no zero-point energy unless they say so. The slab is Ru56, with its lowest 28 atoms held, in a cell of 0.93 nm² by 22.5 Å, with a dipole correction. Its k-mesh is 2×2 shifted for structures and 3×3 for energies, which are extrapolated from a Gaussian smearing of 0.2 eV. Each energy had a search for lower electronic states. rev-vdW-DF2's also tested for a magnet, and the other methods have spin only where it found one. Free molecules and solids were relaxed in rev-vdW-DF2 too, in cells and meshes of their own, and each method has one cutoff for them and the slab. Atoms count as bonded within 1.22 times the sum of their covalent radii plus 0.1 Å, and hollows of different stacking aren't told apart. Wavenumbers are with the slab held still, so by the reduced mass the stretch of a bond to one of its atoms is too low, by up to about half where that atom is much the lighter.", "search": "The learned potential PET-MAD relaxed 112 starts, which were made by docking it at random sites. It then tried 96 changes to the lowest. Another learned potential relaxed 144 more starts. DFT relaxed 5 of the proposed structures.", "known_errors": ["Against 9 binding energies of H, O and small molecules on Ru, Rh and Ir, derived from measurements, the mean absolute error was 0.33 eV (29% of the mean size) in rev-vdW-DF2, 0.49 (43%) in r²SCAN+rVV10, 0.33 (29%) in optB88-vdW and 0.29 (25%) in RPBE. In rev-vdW-DF2, all of them were too strong. RPBE's error is mostly that of NH₃ and two alkanes, which it binds too weakly or not at all. In rev-vdW-DF2, 7 differences between them of over 0.2 eV (0.61 on average) were 25% off, and 100% had the right sign. So rev-vdW-DF2 missed our pass mark (0.2 eV and 25%, with differences under 50% off and 85% right in sign). Trends between faces are barely tested. No measured case had a halogen, a precursor or a large ligand, or was on Mo or a compound.", "A random 75 early fragments were searched again, about three times as hard and from another seed. In rev-vdW-DF2 that found a state over 0.1 eV lower (3% of a mean formation energy) in 6 of them, by at most 0.8 eV. The larger ones among them had had about 50 to 65 starts on PET-MAD, where later ones have 112."], "first_starts_that_became_something_else_on_PET-MAD": {"CCHCC* + CO*": 1, "CCCHCCO*": 1, "cyclo[C(C)CCCH]* + O*": 1, "CHCC(C)CO*": 1, "others": 2}, "formation_energy_eV": {"reaction": "5 CH4(g) + H2O(g) → CCHC(C)CO* + 10.5 H2(g)", "rev-vdW-DF2": 5.32, "r²SCAN+rVV10": 6.01, "optB88-vdW": 5.52, "RPBE": 7.2, "range": "1.88 eV, 31% of their mean size (0.69 eV without RPBE)", "signs": "agree"}, "in_rev-vdW-DF2": {"bonded": "C to 4 Ru (×2); C to 1 Ru (×3)", "bonds_to_the_slab_Å": {"C1–Ru(s)": [2.08, 2.08, 2.24, 2.29], "C2–Ru(s)": [2.26], "C4–Ru(s)": [2.17], "C5–Ru(s)": [2.12, 2.12, 2.18, 2.23], "C6–Ru(s)": [2.1]}, "own_bonds_Å": {"C1–C2": 1.44, "C2–H3": 1.09, "C2–C4": 1.46, "C4–C5": 1.46, "C4–C6": 1.52, "C6–O7": 1.21}, "bader_charge_e": -1.36, "bader_charges_e": {"C1": -0.53, "C2": -0.07, "H3": 0.08, "C4": -0.07, "C5": -0.54, "C6": 0.81, "O7": -1.05}, "work_function_eV": {"clean": 5.2, "with_it": 5.38}, "d_band_centre_of_the_bonded_atoms_when_clean_eV": -1.38, "largest_move_of_a_slab_atom_Å": 0.13, "wavenumbers_cm-1": "68 169 222 255 277 368 396 399 457 501 529 564 696 824 848 1042 1115 1176 1262 1670 3042", "poses_and_their_eV_above_it_on_the_structures_mesh": [["C to 4 Ru (×2); C to 1 Ru (×3)", 0.0], ["C to 4 Ru (×2); C to 1 Ru (×2); C to 2 Ru; O to 1 Ru", 0.04], ["C to 4 Ru (×2); C to 1 Ru (×2); C to 2 Ru; O to 1 Ru", 0.06], ["C to 2 Ru (×2); C to 1 Ru (×2); C to 4 Ru; O to 1 Ru", 0.34], ["C to 4 Ru; C to 1 Ru (×2); C to 3 Ru; C to 2 Ru; O to 1 Ru", 0.35]], "structure_Å": "C1 0.00 0.00 0.95; C2 0.94 -0.61 1.86; H3 1.63 -0.03 2.49; C4 1.10 -2.05 1.76; C5 0.17 -2.77 0.89; C6 2.50 -2.62 1.93; O7 3.12 -2.84 2.94; Ru(s) 1.38 -1.29 -0.25; Ru(s) 1.35 1.39 -0.26; Ru(s) -1.28 1.37 0.08; Ru(s) -1.28 -1.38 0.05; Ru(s) 1.34 -4.10 -0.26; Ru(s) -1.28 -4.07 0.07; Ru(s) 3.58 -2.72 0.13"}, "run_times": ["a search for a fragment's poses with the learned potential PET-MAD (63 atoms): 312 s on 16 vCPUs (Intel Xeon).", "relaxations with a learned potential, and not DFT (63 atoms): 19 s on one shared H100.", "rev-vdW-DF2 relaxation of a slab, 6 runs (56 to 63 atoms): 27 to 93 s each on 16 vCPUs (AMD EPYC, Intel Xeon).", "rev-vdW-DF2 single point on a slab, with a search for lower electronic states, 4 runs (56 to 63 atoms): 19 to 301 s each on 16 vCPUs (AMD EPYC, Intel Xeon).", "r²SCAN+rVV10 single point on a slab, with a search for lower electronic states, 2 runs (56 to 63 atoms): 134 to 420 s each on 16 vCPUs (AMD EPYC, Intel Xeon).", "optB88-vdW single point on a slab, with a search for lower electronic states, 2 runs (56 to 63 atoms): 45 to 49 s each on 16 vCPUs (AMD EPYC, Intel Xeon).", "RPBE single point on a slab, with a search for lower electronic states, 2 runs (56 to 63 atoms): 42 to 65 s each on 16 vCPUs (AMD EPYC, Intel Xeon).", "rev-vdW-DF2 force constants of an adsorbate by finite differences in the DFT code, 2 runs (63 atoms): 297 to 584 s each on 16 vCPUs (Intel Xeon)."]}